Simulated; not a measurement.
{"formula": "LuFeO3", "space_group": "Pnma", "property": "electronic permittivity and Born charges", "method": {"name": "HSE06 perturbation theory, with the ions held, on the structure from r²SCAN+U (U = 2.5 eV on Fe), in its magnetic order", "program": "dft", "known_error": "In our tests of HSE06 on 15 magnetic insulators, beside four in which it gave no value or didn't finish, the electronic permittivity was typically 6% from the measured one, and no crystal's mean error was much over 10%, except in two compounds of Eu, whose values were 20 and 51% too high."}, "notes": ["The indices and the reflectance, at normal incidence, hold well below the gap and above the vibrations, and the polarisability is by Clausius and Mossotti's relation. A single permittivity is a mean over directions, and the single index and the reflectance follow from the mean electronic permittivity. The principal indices are listed lowest first, and the birefringence is their spread.", "Tensors have x along a and y in the plane of a and b, and a Born tensor is that of the atom at its site's listed position, with a row for each direction of the field. An element's sites are numbered in the structure's order.", "The structure's stability wasn't tested in HSE06.", "The remaining notes are on the crystal's structure and ground state.", "In our tests on oxides, the gap in r²SCAN with a U missed measured ones by 0.5 eV on average, and was about as often too wide as too narrow.", "r²SCAN+U can choose the wrong magnetic order, or give one to a crystal that really has none."], "values": {"electronic_permittivity": 5.0, "refractive_index": 2.24, "principal_refractive_indices": [2.207, 2.236, 2.266], "birefringence": 0.059, "reflectance_below_the_gap": 0.146, "electronic_polarisability_Å3_per_formula_unit": 7.48, "electronic_permittivity_tensor": [[5.13, 0, 0], [0, 4.87, 0], [0, 0, 5.0]], "born_charges_e": [{"site": "Lu", "mean": 3.74, "tensor": [[3.88, 0, 0.18], [0, 3.49, 0], [0.2, 0, 3.85]]}, {"site": "Fe", "mean": 4.0, "tensor": [[4.13, -0.1, -0.07], [-0.17, 3.92, -0.16], [0.27, 0.32, 3.96]]}, {"site": "O1", "mean": -2.58, "tensor": [[-2.1, 0, -0.45], [0, -3.11, 0], [-0.3, 0, -2.53]]}, {"site": "O2", "mean": -2.58, "tensor": [[-2.96, 0.18, 0.47], [0.18, -2.15, -0.02], [0.46, -0.07, -2.64]]}]}, "structure": {"cell": {"a": 5.553, "b": 7.588, "c": 5.204}, "sites": [["Lu", "4c", 0.0717, 0.25, 0.478], ["Fe", "4a", 0, 0, 0], ["O", "4c", 0.4519, 0.25, 0.6244], ["O", "8d", 0.1933, 0.5633, 0.6896]], "relaxed_in": "r²SCAN+U (U = 2.5 eV on Fe)", "starting_structure": "a measured one from the Crystallography Open Database"}, "ground_state": {"method": "r²SCAN+U", "program": "dft", "energy_above_hull_meV_per_atom": 0, "magnetic_order": "antiferromagnetic"}, "run_times": {"this_property": ["HSE06 single point (20 atoms, 24 k-points, spin-polarised): 39 s on 16 vCPUs (AMD EPYC).", "HSE06 DFPT permittivity and Born charges with their ground state (20 atoms, 24 k-points, further k-points of its own for the field's response, spin-polarised): 5.0 min on 32 vCPUs (AMD EPYC).", "Together these used 2.8 vCPU-hours."]}}